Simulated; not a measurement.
{"formula": "Ba2AgAu4In3", "space_group": "P-4m2", "property": "plasma frequency and Fermi velocity", "method": {"name": "r²SCAN", "program": "The DFT code and BoltzTraP2 26.3.1", "known_error": "In our tests on 28 metals, its plasma frequencies missed the measured ones by 13% in the median and were mostly too high, most of all in the magnets Fe and FeSn, at 1.7 and 2.6 times the measured."}, "notes": ["BoltzTraP2 interpolated the bands from 1350 irreducible k-points. The sums over the Fermi surface are at 300 K, without spin–orbit coupling. The plasma frequency is Drude's, unscreened. All electrons are taken to have one mean free path λ, which isn't calculated. Correlations that make electrons heavier are left out."], "structure": {"cell": {"a": 4.849, "c": 11.089}, "sites": [["Ba", "2g", 0, 0.5, 0.25], ["Ag", "1a", 0, 0, 0], ["Au", "1c", 0.5, 0.5, 0.5], ["Au", "1d", 0, 0, 0.5], ["Au", "2g", 0, 0.5, 0.8695], ["In", "1b", 0.5, 0.5, 0], ["In", "2g", 0, 0.5, 0.6207]], "relaxed_in": "r²SCAN", "starting_structure": "a calculated one from the Alexandria database"}, "values": {"plasma_frequency_eV": 4.4, "rms_fermi_velocity_1e5_m_per_s": 6.31, "resistivity_times_mean_free_path_1e-16_ohm_m2": 17.0, "lowest_plasma_frequency_eV": 3.68, "highest_plasma_frequency_eV": 4.72, "resistivity_times_mean_free_path_along_best_axis_1e-16_ohm_m2": 14.2, "resistivity_times_mean_free_path_along_worst_axis_1e-16_ohm_m2": 28.1}, "ground_state": {"method": "r²SCAN", "program": "dft", "energy_above_hull_meV_per_atom": 35, "magnetic_order": "none"}, "notes_on_the_results": {"notes": ["The plasma frequency is 4.72 eV in the ab plane and 3.68 along c, with a root mean square of 4.40. On their own k-mesh, these sums have 0.49 states per eV and atom at the Fermi level.", "The resistivity times λ is 14.2 × 10⁻¹⁶ Ω m² in the ab plane and 28.1 along c, with a harmonic mean of 17.0."]}, "run_times": {"this_property": ["r²SCAN single point with band energies (10 atoms, 192 k-points, bands at 40 k-points): 23 s on 4 vCPUs (AMD EPYC).", "r²SCAN single point with band energies, 9 runs (10 atoms, 192 k-points): from 17 s (bands at 90 k-points) to 50 s (bands at 320 k-points) on 16 vCPUs (AMD EPYC), summing to 5.2 min.", "BoltzTraP2, band interpolation and Boltzmann transport, 5 runs (10 atoms, 7 bands): from 4 s (40 irreducible k-points) to 14 s (1,350 irreducible k-points) on 4 vCPUs (AMD EPYC), summing to 38 s.", "Together these used 88 vCPU-minutes."]}}